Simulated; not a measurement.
{"formula": "Y3IrO6", "space_group": "R-3", "property": "Mössbauer parameters", "of": {"nucleus": "193Ir"}, "method": {"name": "r²SCAN", "program": "dft", "known_error": "These runs use's own PAW data, which differ from the ground state's."}, "notes": ["Spin–orbit coupling is left out, which can move the gradients at and beside Ir. In our tests it moved some heavy elements' by next to nothing, and Bi's in Bi₂Se₃ by over half.", "The remaining notes are on the crystal's structure and ground state.", "In our tests on compounds of Rh, Ir, Pd, Pt or Au with oxygen or a halogen, the gap in r²SCAN was typically 30 to 50% narrower than HSE06's, which may itself be too wide.", "With spin–orbit coupling a gap in r²SCAN is usually too narrow, so it needn't be nearer the real one than the gap without."], "structure": {"cell": {"a": 9.669, "c": 9.996}, "sites": [["Y", "18f", 0.0464, 0.267, 0.1865], ["Ir", "3a", 0, 0, 0], ["Ir", "3b", 0, 0, 0.5], ["O", "18f", 0.0305, 0.197, 0.8939], ["O", "18f", 0.0366, 0.2094, 0.4017]], "relaxed_in": "r²SCAN", "starting_structure": "a calculated one from the Alexandria database"}, "values": {"sites": {"Ir1": {"isomer_shift_mm_per_s": -1.64, "quadrupole_splitting_mm_per_s": -0.67, "Vzz_1e21_V_per_m2": -4.34, "asymmetry": 0, "Vzz_axis": "along c"}, "Ir2": {"isomer_shift_mm_per_s": -2.43, "quadrupole_splitting_mm_per_s": -0.95, "Vzz_1e21_V_per_m2": -6.17, "asymmetry": 0, "Vzz_axis": "along c"}}, "mean_isomer_shift_mm_per_s": -2.04}, "ground_state": {"method": "r²SCAN", "program": "dft", "energy_above_hull_meV_per_atom": 78, "magnetic_order": "none"}, "notes_on_the_results": {"notes": ["The parameters are for atoms at rest. Velocities are for the γ ray of 73 keV. The splitting has the sign of eQVzz, for the ground level's tabulated quadrupole moment Q of +751 mb (Stone, IAEA, INDC(NDS)-0833, 2021). A site's number counts its element's sites in the structure's order.", "By Löwdin's projections in the DFT code, Ir1's d orbitals hold 7.34 electrons, and dxy + dx²−y² − (dxz + dyz)/2 − dz² is −0.25, with z along the axis of Vzz; Ir2's d orbitals hold 7.35 electrons, and dxy + dx²−y² − (dxz + dyz)/2 − dz² is −0.37, with z along the axis of Vzz. These counts move charge from anions to cations, so they compare only between sites with like neighbours, and to about 0.03 electron. A positive imbalance makes Vzz more positive, but uneven p orbitals, which aren't counted, often outweigh it.", "The isomer shift is against Ir metal, from the density at the nucleus by a straight line that is fitted to the measured shifts of 7 sites. So few sites make the known error itself unsure, and five of them are complex ions, which we calculated in salts of our own choice."]}, "run_times": {"this_property": ["r²SCAN single point with electric field gradients (20 atoms, 160 k-points): 31 s on 4 vCPUs (Intel Xeon).", "r²SCAN single point (20 atoms, 160 k-points): 8 s on 16 vCPUs (AMD EPYC).", "Together these used 4.2 vCPU-minutes."]}}